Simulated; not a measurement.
{"material": "amorphous SiO₂/largely crystalline HfO₂ with an oxide layer of 75% Sn and 25% Mg", "family": "dipole layers between amorphous silica and largely crystalline hafnia", "design": {"dopant": "Sn", "codopant": "Mg", "share": 25}, "added_cations_1e14_per_cm2": {"Mg": 1.81, "Sn": 5.44}, "method": "Learned potentials made this structure. NEP89 quenched the two films, and PET-MAD relaxed them, and then, with every mass set to 25 u, melted the middle of the stack at 5000 K, held it at 3200 K for 4.5 ps, cooled it to 1400 K in 9 ps and then to 100 K, and relaxed it. r²SCAN at 500 eV (PAW, Γ point, dipole correction) then relaxed it for up to 12 steps, towards 0.12 eV/Å. Atoms tagged 0 stayed where the potentials put them, and those tagged 2 moved as one body. The undoped stacks' and crystalline oxides' values were calculated beforehand in the DFT code, with the same PAW files. A threshold shift is the vacuum step of a blank, which is the same stack with a layer of HfO₂, less this stack's.", "check_against_measurements": "This method missed its check: for six elements, differences between mean shifts were 0.32 V off, where 0.25 was allowed and predicting no change gives 0.44. That supports a large change's direction, and not its size. The other quantities are unchecked. No measured shift was compared for Sn.", "limits": "There is no silicon channel, gate metal or fixed charge, and the layer was put at the interface by hand. The potentials have no explicit long-range electrostatics. PET-MAD's energies favour large dipoles more than r²SCAN's do, so it probably exaggerates differences between layers. The slab's free faces can set its gap. The melt's height is fixed by an assumed volume for each oxide, which the added thickness mostly repeats.", "note": "This is one small glass. Its step scatters from glass to glass by 0.6 to 1.2 V, depending on the layer, so only the mean of many is a prediction. A state's shares are as the DFT code divides it among the atoms, and another division would give other shares.", "zero_of_the_shifts": "The blank only adds HfO₂ to HfO₂, which should shift nothing, yet its vacuum step lies 0.26 ± 0.05 V from that of the stack with no layer, for an unknown cause. So the zero of these shifts is unsure by about that much, and those from the blank were mostly more negative than the measured ones. This layer's mean shift is negative from the blank and positive from the stack with no layer, so the calculation doesn't show which way it moves a threshold.", "threshold_shift_of_all_cells_V": {"mean": -0.098, "standard_error": 0.077, "cells": 116, "mean_from_the_stack_with_no_layer": 0.179}, "r2SCAN": {"vacuum_step_hafnia_less_silica_eV": -1.621, "slab_gap_eV": 2.989, "highest_filled_state_shares": {"O": 0.96, "Si": 0.0, "Hf": 0.02, "Sn": 0.01, "Mg": 0.01}, "lowest_empty_state_shares": {"O": 0.57, "Si": 0.01, "Hf": 0.03, "Sn": 0.37, "Mg": 0.02}, "threshold_shift_V": 0.519, "largest_force_left_eV_per_angstrom": 0.087, "dopants": {"Mg": {"effective_coordination_number": 4.32, "oxygen_bond_angstrom": 2.037, "share_of_its_oxygens_on_Si": 0.22, "share_of_its_oxygens_on_Hf": 0.44}, "Sn": {"effective_coordination_number": 4.67, "oxygen_bond_angstrom": 2.014, "share_of_its_oxygens_on_Si": 0.4, "share_of_its_oxygens_on_Hf": 0.52}}, "Si_O_Si_bridges": 43, "oxygens_on_one_Si": 10, "O_O_bonds": 0}, "structure_from_the_learned_potentials": {"cell_angstrom": [10.5, 10.5, 29.0], "elements": "O Si O Si O O Si Si O Si O Si O O O O Si O O O O Si Si O O O Si O O O O O Si O O O O Si O O O O Si O O Si Si Si O O O Si O O Si O O O O O O Si Si O O O O O Si Si Si Si O O O O O Hf O Hf O Hf O O O O Hf O O O Hf O O O Hf Hf O O O O O Hf O O O Hf O O O O O Hf Hf Hf Hf Hf Hf O O Hf O O O O Hf Hf O Hf O O Hf O Hf O O O O Hf Hf Hf O O O O O O Sn O O Sn O Sn Sn Sn O O O O Mg Sn O O Mg O O O", "tags": "1100011110000011101010000110011010101000100101000000110010011111111111001212111211112212122112111112212212221221121221222122121222221111221212111111111111111111111111", "positions_angstrom": [[0.597, 1.27, 12.001], [6.527, 3.835, 10.734], [5.775, 4.204, 5.585], [0.482, 7.724, 6.228], [7.397, 4.171, 7.595], [2.622, 3.549, 9.954], [5.484, 0.36, 10.637], [6.043, 8.026, 14.228], [4.946, 4.13, 10.713], [7.151, 4.893, 6.148], [1.87, 5.605, 8.464], [2.647, 4.184, 8.474], [4.549, 8.046, 6.486], [10.038, 4.964, 7.46], [6.986, 2.672, 9.687], [6.216, 0.72, 12.064], [6.34, 6.565, 9.897], [0.224, 9.252, 5.684], [7.507, 7.745, 9.878], [6.677, 8.81, 7.599], [4.478, 1.643, 10.427], [1.114, 0.074, 6.136], [10.056, 5.0, 5.828], [2.691, 8.866, 8.389], [0.391, 0.531, 7.505], [8.84, 6.282, 12.149], [3.783, 3.027, 10.96], [0.072, 7.45, 7.804], [1.223, 1.496, 5.355], [10.316, 5.879, 10.027], [9.773, 9.429, 11.462], [8.544, 4.627, 5.324], [2.921, 9.051, 10.043], [0.797, 4.043, 5.348], [3.175, 2.973, 12.452], [3.434, 2.932, 5.639], [6.738, 10.318, 9.71], [5.918, 7.465, 7.117], [4.088, 4.281, 7.738], [10.306, 6.548, 5.346], [7.23, 8.852, 13.396], [8.363, 1.619, 7.69], [0.286, 5.98, 8.484], [0.698, 5.586, 12.696], [2.669, 10.062, 6.19], [7.107, 1.839, 12.864], [9.507, 0.617, 8.312], [7.537, 9.067, 8.945], [5.611, 6.534, 8.409], [2.092, 7.518, 6.176], [8.942, 9.605, 8.417], [4.738, 3.371, 6.542], [9.768, 3.736, 11.477], [9.947, 0.992, 9.814], [7.131, 2.637, 8.079], [1.788, 3.089, 7.602], [7.177, 5.22, 10.228], [5.706, 2.26, 7.312], [6.842, 6.506, 6.18], [5.505, 8.032, 19.711], [2.929, 7.774, 11.085], [0.253, 0.114, 10.927], [4.045, 7.057, 12.092], [5.331, 6.848, 11.1], [3.457, 5.756, 12.794], [1.655, 9.985, 10.431], [4.694, 7.994, 13.321], [4.387, 9.675, 10.402], [10.091, 2.461, 12.484], [10.055, 5.349, 11.553], [1.808, 2.898, 5.964], [3.081, 8.616, 6.824], [0.232, 0.238, 18.121], [2.036, 9.04, 23.672], [2.111, 2.813, 19.7], [5.536, 9.038, 23.668], [3.778, 8.381, 17.935], [0.244, 6.831, 19.57], [8.992, 8.041, 19.901], [3.787, 2.641, 23.234], [6.852, 3.311, 12.218], [3.777, 1.6, 19.559], [5.564, 0.245, 19.653], [9.182, 5.922, 16.228], [3.789, 4.11, 21.843], [7.288, 4.109, 21.852], [5.518, 4.26, 18.413], [2.045, 6.598, 23.616], [7.759, 0.493, 17.829], [0.286, 4.113, 21.856], [7.286, 2.636, 23.239], [2.037, 7.978, 19.753], [3.841, 5.494, 18.084], [9.036, 6.596, 23.624], [3.79, 6.964, 19.532], [0.292, 1.715, 19.452], [8.983, 3.206, 16.146], [6.774, 6.589, 14.582], [2.055, 5.463, 20.003], [2.04, 3.789, 23.664], [7.29, 1.384, 21.652], [5.458, 9.447, 17.934], [3.794, 6.639, 21.658], [0.278, 1.387, 21.658], [8.838, 8.882, 16.36], [5.539, 5.228, 22.14], [0.284, 9.359, 21.858], [7.289, 6.637, 21.661], [6.716, 1.846, 14.436], [3.785, 9.359, 21.851], [9.034, 3.788, 23.672], [9.138, 4.36, 17.756], [2.082, 4.305, 18.29], [3.788, 7.89, 23.245], [1.938, 9.417, 18.24], [0.286, 7.892, 23.252], [9.036, 5.229, 22.148], [2.079, 0.248, 19.989], [5.537, 1.345, 23.604], [7.286, 7.889, 23.248], [3.785, 1.384, 21.652], [8.976, 0.321, 20.039], [7.288, 9.356, 21.854], [5.538, 6.595, 23.618], [9.091, 9.441, 18.436], [0.285, 2.641, 23.242], [5.511, 2.804, 19.834], [5.537, 10.472, 22.135], [0.288, 6.64, 21.666], [9.034, 9.04, 23.676], [2.035, 10.476, 22.141], [5.534, 3.787, 23.665], [7.263, 6.892, 19.616], [0.363, 3.109, 13.739], [0.566, 2.98, 17.713], [8.961, 5.516, 19.872], [2.034, 1.349, 23.609], [9.034, 10.476, 22.142], [7.324, 1.699, 19.475], [2.039, 5.229, 22.142], [10.238, 8.042, 14.122], [9.032, 1.346, 23.615], [3.908, 2.986, 17.761], [5.614, 5.485, 20.027], [6.994, 2.998, 17.745], [9.048, 2.828, 19.358], [8.89, 8.165, 12.628], [0.224, 8.22, 18.076], [7.093, 5.681, 17.845], [7.632, 7.167, 16.298], [1.587, 4.882, 15.318], [7.749, 1.611, 16.109], [2.165, 4.344, 13.492], [10.456, 9.552, 15.445], [8.71, 1.638, 12.742], [9.668, 0.856, 15.404], [7.241, 8.314, 18.059], [1.743, 9.479, 16.159], [0.428, 2.576, 15.649], [3.88, 1.517, 16.251], [2.425, 2.127, 15.247], [5.934, 8.57, 15.812], [0.077, 6.057, 14.771], [0.399, 5.44, 18.096], [3.469, 0.394, 17.894], [5.636, 0.731, 16.576]]}, "structure_after_r2SCAN": {"cell_angstrom": [10.5, 10.5, 29.0], "elements": "O Si O Si O O Si Si O Si O Si O O O O Si O O O O Si Si O O O Si O O O O O Si O O O O Si O O O O Si O O Si Si Si O O O Si O O Si O O O O O O Si Si O O O O O Si Si Si Si O O O O O Hf O Hf O Hf O O O O Hf O O O Hf O O O Hf Hf O O O O O Hf O O O Hf O O O O O Hf Hf Hf Hf Hf Hf O O Hf O O O O Hf Hf O Hf O O Hf O Hf O O O O Hf Hf Hf O O O O O O Sn O O Sn O Sn Sn Sn O O O O Mg Sn O O Mg O O O", "tags": "1100011110000011101010000110011010101000100101000000110010011111111111001212111211112212122112111112212212221221121221222122121222221111221212111111111111111111111111", "positions_angstrom": [[0.528, 1.106, 12.046], [6.535, 3.874, 10.642], [5.775, 4.204, 5.585], [0.482, 7.724, 6.228], [7.397, 4.171, 7.595], [2.585, 3.55, 9.948], [5.427, 0.346, 10.549], [6.012, 7.984, 13.918], [4.951, 4.094, 10.547], [7.151, 4.893, 6.148], [1.87, 5.605, 8.464], [2.647, 4.184, 8.474], [4.549, 8.046, 6.486], [10.038, 4.964, 7.46], [7.026, 2.66, 9.681], [6.122, 0.824, 11.954], [6.34, 6.563, 9.875], [0.224, 9.252, 5.684], [7.508, 7.76, 9.918], [6.677, 8.81, 7.599], [4.441, 1.607, 10.198], [1.114, 0.074, 6.136], [10.056, 5.0, 5.828], [2.691, 8.866, 8.389], [0.391, 0.531, 7.505], [8.905, 6.086, 12.149], [3.809, 2.976, 10.833], [0.072, 7.45, 7.804], [1.223, 1.496, 5.355], [10.323, 5.89, 10.017], [9.659, 9.366, 11.237], [8.544, 4.627, 5.324], [2.9, 8.993, 10.031], [0.797, 4.043, 5.348], [3.304, 2.856, 12.35], [3.434, 2.932, 5.639], [6.704, 10.3, 9.673], [5.918, 7.465, 7.117], [4.088, 4.281, 7.738], [10.306, 6.548, 5.346], [7.148, 8.785, 13.001], [8.363, 1.619, 7.69], [0.286, 5.98, 8.484], [0.83, 5.44, 12.602], [2.669, 10.062, 6.19], [7.046, 1.938, 12.699], [9.507, 0.617, 8.312], [7.537, 9.067, 8.945], [5.611, 6.534, 8.409], [2.092, 7.518, 6.176], [8.942, 9.605, 8.417], [4.738, 3.371, 6.542], [9.865, 3.634, 11.324], [9.976, 1.008, 9.798], [7.131, 2.637, 8.079], [1.788, 3.089, 7.602], [7.21, 5.241, 10.147], [5.706, 2.26, 7.312], [6.842, 6.506, 6.18], [5.559, 8.049, 19.212], [2.889, 7.658, 10.99], [0.219, 0.036, 10.874], [3.989, 6.951, 12.009], [5.318, 6.782, 11.066], [3.502, 5.623, 12.737], [1.636, 9.911, 10.442], [4.578, 7.974, 13.176], [4.35, 9.629, 10.435], [10.086, 2.397, 12.387], [10.148, 5.234, 11.5], [1.808, 2.898, 5.964], [3.081, 8.616, 6.824], [0.258, 0.315, 17.633], [2.08, 9.075, 23.162], [2.194, 2.896, 19.098], [5.58, 9.073, 23.158], [3.804, 8.459, 17.457], [0.343, 6.886, 19.075], [9.074, 8.044, 19.416], [3.831, 2.676, 22.724], [6.845, 3.441, 12.144], [3.813, 1.686, 19.06], [5.597, 0.287, 19.172], [9.254, 5.903, 15.788], [3.833, 4.145, 21.333], [7.332, 4.144, 21.342], [5.568, 4.292, 17.903], [2.089, 6.632, 23.107], [7.762, 0.447, 17.392], [0.33, 4.148, 21.346], [7.33, 2.671, 22.729], [2.083, 8.06, 19.276], [3.928, 5.563, 17.556], [9.08, 6.631, 23.114], [3.82, 7.001, 19.027], [0.37, 1.774, 18.978], [9.009, 3.173, 15.769], [6.762, 6.546, 14.217], [2.131, 5.533, 19.444], [2.084, 3.824, 23.154], [7.334, 1.419, 21.143], [5.547, 9.42, 17.468], [3.839, 6.674, 21.148], [0.323, 1.422, 21.148], [8.863, 8.849, 15.887], [5.583, 5.263, 21.63], [0.328, 9.394, 21.348], [7.333, 6.672, 21.152], [6.597, 1.99, 14.245], [3.829, 9.394, 21.342], [9.078, 3.823, 23.162], [9.243, 4.376, 17.34], [2.141, 4.41, 17.586], [3.832, 7.925, 22.735], [1.993, 9.501, 17.75], [0.33, 7.927, 22.742], [9.08, 5.264, 21.638], [2.099, 0.314, 19.5], [5.582, 1.38, 23.094], [7.331, 7.924, 22.738], [3.829, 1.419, 21.142], [9.009, 0.328, 19.554], [7.333, 9.391, 21.344], [5.582, 6.63, 23.108], [9.15, 9.454, 17.974], [0.329, 2.676, 22.732], [5.532, 2.866, 19.365], [5.581, 10.507, 21.625], [0.332, 6.674, 21.156], [9.078, 9.075, 23.166], [2.079, 10.511, 21.631], [5.578, 3.822, 23.155], [7.32, 6.888, 19.131], [0.39, 3.082, 13.608], [0.576, 3.037, 17.26], [9.012, 5.519, 19.37], [2.079, 1.384, 23.099], [9.079, 10.511, 21.632], [7.333, 1.704, 19.016], [2.084, 5.264, 21.632], [10.286, 7.991, 13.718], [9.077, 1.381, 23.105], [4.026, 3.046, 17.19], [5.66, 5.518, 19.527], [6.963, 2.926, 17.277], [9.075, 2.828, 18.877], [8.811, 8.014, 12.323], [0.302, 8.274, 17.558], [7.155, 5.663, 17.361], [7.712, 7.122, 15.874], [1.764, 4.927, 15.279], [7.77, 1.626, 15.762], [2.276, 4.146, 13.483], [10.481, 9.52, 14.984], [8.638, 1.682, 12.605], [9.62, 0.796, 15.007], [7.336, 8.294, 17.614], [1.781, 9.636, 15.652], [0.374, 2.345, 15.405], [3.98, 1.549, 15.767], [2.497, 2.327, 14.876], [5.977, 8.522, 15.48], [0.236, 6.058, 14.491], [0.447, 5.507, 17.612], [3.401, 0.532, 17.394], [5.631, 0.603, 16.124]]}, "run_times": ["melt and quench of 2 cells with the learned potential PET-MAD, 64 runs (166 atoms): 2,126 to 6,181 s each on 4 vCPUs (AMD EPYC, Intel Xeon).", "r²SCAN relaxation, 127 runs (166 atoms): 137 to 1,280 s each on 16 vCPUs (AMD EPYC, Intel Xeon).", "HSE06 single point, 4 runs (166 atoms): 487 to 764 s each on 16 vCPUs (AMD EPYC, Intel Xeon)."]}